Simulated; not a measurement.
{"formula": "SrWO4", "space_group": "I4_1/a", "property": "the gap in a hybrid made for molecules, with unscreened exchange at long range", "method": {"name": "a long-range corrected hybrid, starting from the crystal as relaxed in r²SCAN", "program": "dft", "settings": {"hybrid": "CAM-B3LYP"}, "run_in": "CAM-B3LYP", "as_run": ["The DFT code calculated the crystal as relaxed in r²SCAN, with no atom moved, in CAM-B3LYP, which has 19% exact exchange at short range and 65% at long range, with parameters fitted to molecules."], "in_general": "CAM-B3LYP (Yanai et al., 2004) and LC-ωPBE (Vydrov and Scuseria, 2006) lack a crystal's screening. Spin–orbit coupling and zero-point motion are left out. Allowing for those, in our tests CAM-B3LYP's gaps were 1 to 3 eV too wide in semiconductors and main-group oxides, and LC-ωPBE's 4 to 5, reaching 5 and 7 with partly filled d shells. CAM-B3LYP was within about 1 eV in alkali halides and alkaline-earth fluorides. The DFT code gives the levels and the moments. Our own scripts find the band edges, taking levels between the k-mesh's points from a like hybrid of shorter range."}, "notes": ["The DFT code calculated the crystal as relaxed in r²SCAN, with no atom moved, in CAM-B3LYP, which has 19% exact exchange at short range and 65% at long range, with parameters fitted to molecules."], "values": {"band_gap_by_CAM-B3LYP_in_eV": 9.29}, "structure": {"origin_choice": 2, "cell": {"a": 5.431, "c": 11.93}, "sites": [["Sr", "4a", 0, 0.25, 0.125], ["W", "4b", 0, 0.25, 0.625], ["O", "16f", 0.1411, 0.015, 0.7076]], "relaxed_in": "r²SCAN", "starting_structure": "a calculated one from the Materials Project"}, "notes_on_the_results": {"notes": ["Band gap (CAM-B3LYP): 9.29 eV, direct, at Γ. r²SCAN's own gap is 4.97 eV, and direct."]}, "run_times": {"this_calculation": ["CAM-B3LYP single point (12 atoms, 32 k-points): 21 s on 16 vCPUs (Intel Xeon).", "The DFT code, double-range-separated hybrid single point with band energies (12 atoms, 32 k-points, bands at 3 k-points): 42 s on 16 vCPUs (Intel Xeon).", "Together these used 17 vCPU-minutes."]}}